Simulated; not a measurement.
{"formula": "PbOsBr6", "space_group": "C2/c", "property": "magnetic ground state among collinear orders", "method": {"name": "r²SCAN+rVV10", "program": "dft", "known_error": "On insulators without a U in our tests, it told rightly whether a magnet has a net moment or is an antiferromagnet in 124 of 135, missed measured ordered moments by 0.4 μB on average, and gave an order to 9 of 22 that really have none. Its competing phases and elements may have used any of our builds. Put on one zero, their energies agreed within 0.13 meV per atom in nine of ten, but about one magnetic run in fifty ended in another state."}, "notes": ["The moments are spins alone, and a site's is that within a sphere whose radius is about 0.4 of its atom's shortest bond. That holds only a third to three quarters of a 4d or 5d ion's spin.", "A label such as Br1 counts that element's sites, in the structure's order.", "The values with spin–orbit coupling rest on a further run, with no atom moved and the spins started along c. All the others leave it out.", "Without a U, the gap in r²SCAN+rVV10 of a compound with moments on an open d shell can be several times too narrow.", "The magnetic orders were compared without spin–orbit coupling, which is strong on Os, and can change which is lowest."], "caution": "Some of these results are doubtful; see the notes after them.", "values": {"magnetic_order": "antiferromagnetic", "kind_of_order_is_decided_in_this_method": true, "net_moment_μB_per_formula_unit": 0.0, "site_moments_μB": {"Os": [1.16, -1.16], "Br1": [0.08, -0.08]}, "with_spin_orbit": {"sizes_of_spin_moments_μB": {"Os": 1.06}}, "without_it_on_the_same_k_points": {"sizes_of_spin_moments_μB": {"Os": 1.16}}, "list_of_orders": [{"order": "the ground state's order (spins opposed in all of the Os–Os pairs at 6.55 Å and none at 6.93 Å)", "energy_meV_per_magnetic_atom": -18.3}, {"order": "spins opposed in all of the Os–Os pairs at 6.55 Å and half at 6.93 Å", "energy_meV_per_magnetic_atom": -14.2}, {"order": "spins opposed in all of the Os–Os pairs at 6.55 Å and all at 6.93 Å", "energy_meV_per_magnetic_atom": -10.9}, {"order": "spins opposed in half of the Os–Os pairs at 6.55 Å and half at 6.93 Å", "energy_meV_per_magnetic_atom": -4.1}, {"order": "parallel spins", "energy_meV_per_magnetic_atom": 0}]}, "structure": {"cell": {"a": 9.954, "b": 8.431, "c": 11.024, "beta": 84.52}, "sites": [["Pb", "4e", 0, 0.0122, 0.25], ["Os", "4c", 0.25, 0.25, 0], ["Br", "8f", 0.0264, 0.332, 0.0894], ["Br", "8f", 0.1767, 0.2814, 0.7903], ["Br", "8f", 0.1786, 0.0337, 0.5033]], "relaxed_in": "r²SCAN+rVV10", "starting_structure": "a calculated one from the Alexandria database"}, "ground_state": {"method": "r²SCAN+rVV10", "program": "dft", "energy_above_hull_meV_per_atom": 6}, "notes_on_the_results": {"notes": ["By their coarse meshes of k-points, the list's energies can be several meV off.", "The crystal's relaxation moved far from the starting structure.", "Spins are opposed in all of the Os–Os pairs at 6.52 Å and in none at 6.94 Å. The spins form alternating (100) layers, 5.0 Å apart. With its spins parallel, the net moment is 2.00 μB per formula unit, which counts the spin outside the spheres too.", "This is the lowest state found from 13 collinear starts. The list's distances and energies, per Os, are from rougher runs with fewer k-points, on the structure relaxed from parallel spins. With the two compared states relaxed and with the full k-points, this state lies 19.0 meV per Os below parallel spins. The list leaves out further states, from −1.0 up.", "The ground state's band edges weren't searched for again with spin–orbit coupling, so its gap with that may be too wide."]}}